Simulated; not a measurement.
{"layers_of": "CH3", "formula": "CH3", "series": "Only the coverage changes.", "face": "θ-CuAl₂(101)", "about": "Part of a network of reactions for the thermal atomic layer deposition of CuAl2 on itself. The slab was cut from the crystal at rev-vdW-DF2's lattice (a = 6.044, c = 4.870 Å), and is 6.3 Å thick, with its lowest 42% of atoms held and Al and Cu outermost. In rev-vdW-DF2 its surface energy is 20% above that of the lowest face that was tried, (001), at chemical potentials midway between those of the film's equilibria with its two neighbouring solids. In rev-vdW-DF2's tests of this slab with Cl, CO and an adatom, a finer k-mesh than the energies' moved an energy of adsorption by up to 0.03 eV (2.5%), a wider cell (where the site was the same) by 0.01 eV (1.1%), and more held layers by 0.11 eV (10.4%), where the percentages are of those energies' mean size. By rev-vdW-DF2's static energies this ending would take up more Al even at the film's Al-poor limit, so a lone fragment here binds to a face that would probably be partly covered. The film is taken to be this form of the crystal, though it may grow in another, or be amorphous.", "method": "Plane-wave PAW DFT in our DFT code. rev-vdW-DF2 made the structures and vibrations, from starts that learned potentials proposed, and r²SCAN+rVV10, optB88-vdW and RPBE are single points on those structures. optB88-vdW is close kin to rev-vdW-DF2, so their agreement shows little. RPBE has no dispersion, so it binds large fragments too weakly, to the slab and to each other. A star marks what is adsorbed. Energies are electronic, with no zero-point energy unless they say so. PET-MAD ran with D3 dispersion. The slab is Al48Cu24, with its lowest 30 atoms held, in a cell of 1.41 nm² by 22.5 Å, with a dipole correction. Its k-mesh is 2×2 shifted for structures and 3×3 shifted for energies, which are extrapolated from a Gaussian smearing of 0.2 eV. Each energy had a search for lower electronic states. rev-vdW-DF2's also tested for a magnet, and the other methods have spin only where it found one. Each layer is the lowest that was found with every copy whole and touching the slab, and with no atom of the slab over about 1.8 Å from its site. It has to repeat with the cell, so an order that doesn't fit is missed. Copies may not come within bonding distance, of about 1.25 single bonds, except by metal, Si or B atoms, or as bare P. Nothing here tests a layer against breaking up, or against a compound of the film.", "known_errors": ["Against 9 binding energies of H, O and small molecules on Ru, Rh and Ir, derived from measurements, the mean absolute error was 0.33 eV (29% of the mean size) in rev-vdW-DF2, 0.49 (43%) in r²SCAN+rVV10, 0.33 (29%) in optB88-vdW and 0.29 (25%) in RPBE. In rev-vdW-DF2, all of them were too strong. RPBE's error is mostly that of NH₃ and two alkanes, which it binds too weakly or not at all. In rev-vdW-DF2, 7 differences between them of over 0.2 eV (0.61 on average) were 25% off, and 100% had the right sign. So rev-vdW-DF2 missed our pass mark (0.2 eV and 25%, with differences under 50% off and 85% right in sign). Trends between faces are barely tested. No measured case had a halogen, a precursor or a large ligand, or was on Mo or a compound.", "Against the 7 densest layers seen in vacuum on Ru and Rh, the mean absolute error was 0.10 of a layer (17% of the mean size) in rev-vdW-DF2, 0.14 (23%) in r²SCAN+rVV10, 0.10 (17%) in optB88-vdW and 0.08 (14%) in RPBE. Ours end where one more molecule binds by under 30 kT, partly at assumed temperatures, and Cl's and Br's were 56% and 31% too dense in rev-vdW-DF2, though slow sticking may limit the measured ones. Against 2 measured falls of binding with coverage on Ru, the mean absolute error was 0.18 eV (41% of the mean size) in rev-vdW-DF2, 0.15 (34%) in r²SCAN+rVV10, 0.18 (40%) in optB88-vdW and 0.07 (16%) in RPBE. So rev-vdW-DF2 met our pass mark (20% in the layers, and 0.2 eV and 50% in the falls). No measured case was of a large ligand, or on Mo or a compound.", "For 42 random fragments and faces, a search twice as long from another seed differed by 0.010 eV a copy on average over 216 counts (4% of their mean change with coverage), and 0.24 at worst, where no atom of the slab had moved by over 0.8 Å. Where one had, it was 0.037 eV a copy on average over 69 counts (11% of their mean change with coverage), and 0.23 at worst.", "In 54 random cases with no spin in the narrower cells, VASP's r²SCAN+rVV10 gave the changes in a copy's mean energy with coverage within 0.011 eV of this program's on average (2.4% of their mean size), and 0.05 eV at worst."], "search": "At each count the learned potential PET-MAD began 64 to 112 relaxations, of ordered and random arrangements and of changes to the lowest. Another learned potential also ranked the lowest, with short anneals. DFT relaxed up to 7 of each count, and a lower one may exist.", "reaction": "CH3(g) → CH3*", "how_to_read": "A further copy's energy is the mean for those added since the row before. Structures have z from the clean slab's highest atom, and leave out H. Distances between copies leave out H. Only the last listed copy vibrates, with everything else still, and it needn't be a typical one.", "clean_face_in_rev-vdW-DF2": {"sides_Å": [[12.09, 0.0], [-3.02, 11.64]], "repeats_of_its_smallest_cell": 6, "work_function_eV": 4.6, "highest_atoms_Å": "Cu -0.02 5.92 -2.20; Cu 6.03 5.92 -2.20; Cu 3.01 2.04 -2.20; Cu 9.05 2.04 -2.20; Cu 9.05 9.81 -2.20; Cu 3.01 9.81 -2.20; Al 10.03 4.37 -1.84; Al 3.99 4.37 -1.84; Al 0.96 0.49 -1.84; Al 7.01 0.49 -1.84; Al 7.01 8.26 -1.84; Al 0.96 8.26 -1.84; Al 2.02 5.88 -0.70; Al 8.06 5.88 -0.70; Al 5.04 2.00 -0.70; Al 11.09 1.99 -0.70; Al -1.00 9.76 -0.70; Al 5.04 9.76 -0.70; Cu 0.02 4.31 -0.32; Cu 6.06 4.31 -0.31; Cu 3.04 0.43 -0.31; Cu 9.08 0.42 -0.32; Cu 9.08 8.19 -0.32; Cu 3.04 8.19 -0.32; Al 4.68 6.40 0.00; Al -1.36 6.40 0.00; Al 7.71 2.52 0.00; Al 1.66 2.52 0.00; Al 1.66 10.29 0.00; Al 7.71 10.28 0.00"}, "layers": [{"copies": 1, "per_nm²": 0.7, "each_further_copy_eV": {"rev-vdW-DF2": -2.19, "r²SCAN+rVV10": -2.18, "optB88-vdW": -2.18, "RPBE": -1.79, "range": "0.40 eV, 19% of their mean size (0.01 eV without RPBE)", "signs": "agree"}, "in_rev-vdW-DF2": {"copies_by_their_bonds": {"C to 1 Al": 1}, "bonds_to_the_slab_Å": {"C–Al": "2.00"}, "mean_bader_charge_e": -0.68, "work_function_eV": 4.54, "largest_move_of_a_slab_atom_Å": 0.13, "the_last_copy's_wavenumbers_cm-1": "65 91 119 460 605 619 1150 1377 1387 2913 2989 3007", "structure_Å": "C 8.31 2.21 1.84"}}, {"copies": 4, "per_nm²": 2.8, "each_further_copy_eV": {"rev-vdW-DF2": -2.17, "r²SCAN+rVV10": -2.17, "optB88-vdW": -2.16, "RPBE": -1.76, "range": "0.41 eV, 20% of their mean size (0.01 eV without RPBE)", "signs": "agree"}, "mean_of_all_copies_eV": {"rev-vdW-DF2": -2.18, "r²SCAN+rVV10": -2.17, "optB88-vdW": -2.17, "RPBE": -1.77}, "in_rev-vdW-DF2": {"copies_by_their_bonds": {"C to 1 Al": 4}, "bonds_to_the_slab_Å": {"C–Al": "2.00 to 2.01"}, "to_the_nearest_other_copy_Å": "4.52", "mean_bader_charge_e": -0.68, "work_function_eV": 4.31, "largest_move_of_a_slab_atom_Å": 0.17, "the_last_copy's_wavenumbers_cm-1": "59 87 102 457 609 622 1144 1378 1391 2916 2998 3007", "structure_Å": "C 8.30 9.62 1.73; C 2.25 9.62 1.73; C -0.84 6.19 1.89; C 5.20 6.19 1.89"}}, {"copies": 6, "per_nm²": 4.3, "each_further_copy_eV": {"rev-vdW-DF2": -2.12, "r²SCAN+rVV10": -2.14, "optB88-vdW": -2.11, "RPBE": -1.71, "range": "0.43 eV, 21% of their mean size (0.03 eV without RPBE)", "signs": "agree"}, "mean_of_all_copies_eV": {"rev-vdW-DF2": -2.16, "r²SCAN+rVV10": -2.16, "optB88-vdW": -2.15, "RPBE": -1.75}, "in_rev-vdW-DF2": {"copies_by_their_bonds": {"C to 1 Al": 6}, "bonds_to_the_slab_Å": {"C–Al": "2.00 to 2.02"}, "to_the_nearest_other_copy_Å": "4.43", "mean_bader_charge_e": -0.68, "work_function_eV": 4.09, "largest_move_of_a_slab_atom_Å": 0.17, "the_last_copy's_wavenumbers_cm-1": "82 106 183 435 563 606 1163 1364 1380 2860 2944 3000", "structure_Å": "C 5.13 6.11 1.89; C 2.10 2.23 1.89; C 8.14 9.99 1.89; C 2.25 9.48 1.71; C -0.77 5.60 1.71; C 8.30 1.71 1.71"}}, {"copies": 8, "per_nm²": 5.7, "each_further_copy_eV": {"rev-vdW-DF2": -1.83, "r²SCAN+rVV10": -1.56, "optB88-vdW": -1.91, "RPBE": -1.27, "range": "0.64 eV, 39% of their mean size (0.35 eV without RPBE)", "signs": "agree"}, "mean_of_all_copies_eV": {"rev-vdW-DF2": -2.08, "r²SCAN+rVV10": -2.01, "optB88-vdW": -2.09, "RPBE": -1.63}, "in_rev-vdW-DF2": {"copies_by_their_bonds": {"C to 1 Al": 8}, "bonds_to_the_slab_Å": {"C–Al": "2.00 to 2.03"}, "to_the_nearest_other_copy_Å": "3.36 to 4.37", "mean_bader_charge_e": -0.68, "work_function_eV": 4.35, "largest_move_of_a_slab_atom_Å": 0.57, "the_last_copy's_wavenumbers_cm-1": "117 150 221 440 599 617 1143 1388 1399 2927 3002 3031", "structure_Å": "C -0.65 6.11 1.78; C 8.21 1.76 1.72; C 4.57 6.26 1.96; C 2.12 2.32 1.85; C 2.47 10.10 1.80; C 7.46 9.82 2.00; C 7.82 5.44 1.78; C -1.28 9.60 1.86"}}, {"copies": 10, "per_nm²": 7.1, "each_further_copy_eV": {"rev-vdW-DF2": -1.78, "r²SCAN+rVV10": -1.61, "optB88-vdW": -1.82, "RPBE": -1.08, "range": "0.74 eV, 47% of their mean size (0.21 eV without RPBE)", "signs": "agree"}, "mean_of_all_copies_eV": {"rev-vdW-DF2": -2.02, "r²SCAN+rVV10": -1.93, "optB88-vdW": -2.03, "RPBE": -1.52}, "in_rev-vdW-DF2": {"copies_by_their_bonds": {"C to 1 Al": 10}, "bonds_to_the_slab_Å": {"C–Al": "2.00 to 2.08"}, "to_the_nearest_other_copy_Å": "3.19 to 3.65", "mean_bader_charge_e": -0.67, "work_function_eV": 4.43, "largest_move_of_a_slab_atom_Å": 0.59, "the_last_copy's_wavenumbers_cm-1": "116 167 235 444 595 619 1145 1389 1400 2931 3001 3045", "structure_Å": "C 5.35 6.07 1.75; C 8.33 2.38 1.79; C 4.80 9.47 1.84; C 1.57 9.96 1.95; C -1.72 8.90 1.36; C 7.89 10.86 1.79; C 1.71 5.50 1.77; C 1.41 1.98 1.98; C 10.43 5.62 1.94; C 4.72 1.85 1.83"}}, {"copies": 12, "per_nm²": 8.5, "each_further_copy_eV": {"rev-vdW-DF2": -1.39, "r²SCAN+rVV10": -1.52, "optB88-vdW": -1.3, "RPBE": -0.52, "range": "1.00 eV, 85% of their mean size (0.22 eV without RPBE)", "signs": "agree"}, "mean_of_all_copies_eV": {"rev-vdW-DF2": -1.91, "r²SCAN+rVV10": -1.86, "optB88-vdW": -1.91, "RPBE": -1.35}, "in_rev-vdW-DF2": {"copies_by_their_bonds": {"C to 1 Al": 8, "C to 1 Al and 1 Cu": 4}, "bonds_to_the_slab_Å": {"C–Al": "2.00 to 2.15", "C–Cu": "2.17 to 2.29"}, "to_the_nearest_other_copy_Å": "3.14 to 3.18", "mean_bader_charge_e": -0.65, "work_function_eV": 4.1, "largest_move_of_a_slab_atom_Å": 0.54, "the_last_copy_is_bonded": "C to 1 Al", "the_last_copy's_wavenumbers_cm-1": "191 205 267 450 594 654 1160 1386 1390 2936 2998 3049", "structure_Å": "C 1.46 2.19 1.95; C 1.72 9.66 1.89; C 7.60 5.86 1.77; C 10.38 1.11 1.27; C 4.48 7.91 1.28; C 1.55 5.86 1.77; C 7.75 9.66 1.89; C 10.52 7.91 1.28; C -1.42 4.80 1.69; C 4.33 1.11 1.27; C 7.51 2.19 1.95; C 4.62 4.80 1.69"}}, {"copies": 14, "per_nm²": 9.9, "each_further_copy_eV": {"rev-vdW-DF2": -1.09, "r²SCAN+rVV10": -0.92, "optB88-vdW": -1.05, "RPBE": -0.25, "range": "0.84 eV, 102% of their mean size (0.17 eV without RPBE)", "signs": "agree"}, "mean_of_all_copies_eV": {"rev-vdW-DF2": -1.8, "r²SCAN+rVV10": -1.73, "optB88-vdW": -1.79, "RPBE": -1.19}, "in_rev-vdW-DF2": {"copies_by_their_bonds": {"C to 1 Al": 8, "C to 1 Al and 1 Cu": 4, "C to 1 Cu": 2}, "bonds_to_the_slab_Å": {"C–Al": "2.00 to 2.06", "C–Cu": "2.00 to 2.36"}, "to_the_nearest_other_copy_Å": "3.04 to 3.35", "mean_bader_charge_e": -0.61, "work_function_eV": 4.32, "largest_move_of_a_slab_atom_Å": 0.48, "the_last_copy_is_bonded": "C to 1 Al", "the_last_copy's_wavenumbers_cm-1": "205 256 270 428 585 603 1147 1408 1415 3013 3088 3102", "structure_Å": "C 7.82 9.75 1.83; C 1.84 2.93 1.98; C -1.05 11.41 1.37; C 4.99 11.41 1.37; C 1.67 6.22 1.71; C 7.72 6.22 1.71; C -1.45 7.87 1.29; C 4.59 7.87 1.29; C 4.87 1.49 1.71; C 4.85 4.86 1.56; C 1.77 9.75 1.83; C 7.88 2.93 1.98; C 10.90 4.86 1.56; C 10.91 1.49 1.71"}}, {"copies": 15, "per_nm²": 10.7, "mean_of_all_copies_eV": {"rev-vdW-DF2": -1.67, "r²SCAN+rVV10": -1.59, "optB88-vdW": -1.66, "RPBE": -1.06}, "in_rev-vdW-DF2": {"copies_by_their_bonds": {"C to 1 Al": 9, "C to 1 Al and 1 Cu": 4, "C to 1 Cu": 2}, "bonds_to_the_slab_Å": {"C–Al": "1.96 to 2.24", "C–Cu": "1.99 to 2.33"}, "to_the_nearest_other_copy_Å": "2.87 to 3.29", "work_function_eV": 4.43, "largest_move_of_a_slab_atom_Å": 1.26, "the_last_copy_is_bonded": "C to 1 Al", "the_last_copy's_wavenumbers_cm-1": "210 281 347 528 603 616 1142 1361 1379 2907 3015 3079", "structure_Å": "C 2.37 3.46 2.06; C -1.41 6.08 2.04; C 8.89 3.09 2.25; C 8.50 8.28 1.69; C 8.37 11.23 2.00; C 2.34 10.29 1.89; C 4.65 5.77 2.04; C 8.19 0.44 1.40; C 11.71 2.79 1.01; C 5.07 8.76 0.94; C 1.56 6.77 2.01; C 7.35 5.34 1.11; C 5.34 2.06 2.29; C -0.49 11.91 1.57; C -0.33 8.92 0.55"}}], "denser_layers": "With 16 copies DFT's relaxations left no such layer: one of the slab's atoms left its site (7 starts). So the last row is where the search ended, and a real layer may saturate before or after it.", "lower_structures": ["In rev-vdW-DF2, with 12 in the cell, a start in which one of the slab's atoms left its site ended 0.50 eV a cell lower, so that layer is at best metastable.", "In rev-vdW-DF2, with 14 in the cell, a start in which one of the slab's atoms left its site ended 0.38 eV a cell lower, so that layer is at best metastable.", "In rev-vdW-DF2, with 15 in the cell, a start in which one of the slab's atoms left its site ended 3.10 eV a cell lower, so that layer is at best metastable."], "whether_the_methods_agree_on_further_copies": {"margin_eV": 0.05, "on_each_member's_sign": {"agree": 7, "disagree": 0}, "on_each_pair's_order": {"agree": 16, "disagree": 1, "too_close_to_tell": 4}}, "doubts": ["Some of these results are doubtful; see the notes after them."], "notes_on_the_results": {"doubts": ["With 15 in the cell, atoms of the slab move by up to 1.3 Å, which the listed structures don't show. So those energies include a lifting of atoms or a rebuilding of the face, which wasn't searched for itself. They can lie several eV a cell above the lowest, so no further copy's energy is listed between such a row and the next."]}, "run_times": ["a search for a fragment's layers with the learned potential PET-MAD (168 atoms): 10,679 s on 16 vCPUs (Intel Xeon).", "anneals by molecular dynamics, and relaxations with a learned potential, and not DFT, 10 runs (76 to 144 atoms): 40 to 183 s each on one shared H100.", "relaxations with a learned potential, and not DFT, 10 runs (76 to 144 atoms): 1 to 8 s each on one shared H100.", "rev-vdW-DF2 relaxation of a slab in our DFT code, 49 runs (72 to 144 atoms): 49 to 769 s each on 16 vCPUs (AMD EPYC, Intel Xeon).", "rev-vdW-DF2 single point on a slab in our DFT code, with a search for lower electronic states, 10 runs (72 to 132 atoms): 18 to 739 s each on 16 vCPUs (AMD EPYC, Intel Xeon).", "r²SCAN+rVV10 single point on a slab in our DFT code, with a search for lower electronic states, 9 runs (72 to 132 atoms): 104 to 404 s each on 16 vCPUs (AMD EPYC, Intel Xeon).", "optB88-vdW single point on a slab in our DFT code, with a search for lower electronic states, 9 runs (72 to 132 atoms): 28 to 161 s each on 16 vCPUs (AMD EPYC, Intel Xeon).", "RPBE single point on a slab in our DFT code, with a search for lower electronic states, 9 runs (72 to 132 atoms): 21 to 122 s each on 16 vCPUs (AMD EPYC, Intel Xeon).", "rev-vdW-DF2 force constants of an adsorbate by finite differences in our DFT code, 8 runs (76 to 132 atoms): 282 to 585 s each on 16 vCPUs (AMD EPYC, Intel Xeon)."]}